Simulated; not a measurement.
{"film": "amorphous In–Zn oxide (In:Zn = 1:5)", "defect": "one added H", "method": "Plane-wave PAW DFT in VASP 6.6.1, with the potentials In_d, Ga_d_GW, Zn, O and H, at 450 eV, in a periodic amorphous cell of about 72 metal atoms, made self-consistent at the one k-point (¼, ¼, ¼). Each run begins with a rough one in PBEsol, which in a charged cell gives a BRMIX warning, as it starts from neutral atoms. Every run is a single point at a structure that r²SCAN relaxed in our DFT code, in a cell that a learned potential had quenched. A defect's structure is a minimum from a search about one site. It needn't be the lowest there, nor its charge the stable one. The cell has one defect for about 100 O, and a uniform background cancels any charge. Its O are matched to the perfect film's by the least movement, which also names any vacant site, and a distance from the defect is from the nearest of that site and its H. r²SCAN and LAK are meta-GGAs, and HSE06 is a screened hybrid. A quadrupole coupling, as NMR sees it, is C_Q = eQV_zz/h, where V_zz is the largest principal value in size of the electric field gradient at the nucleus, with the atoms at rest and no spin. η is that tensor's asymmetry, from 0 to 1, and near 1 the sign of C_Q means little. Q is 2.85783 for ²H, −25.58 for ¹⁷O, 772 for ¹¹⁵In, 107 for ⁷¹Ga and 122 for ⁶⁷Zn, in mb (Pyykkö, Mol. Phys. 116, 1328, 2018), the last good to 8%. The cores are frozen, so their polarisation is left out. The atoms described are any H, any hydroxyl's O, the nearest metal to any H on metal and, where electrons are trapped, the nearby metal or pair of metals whose spheres gain most s electrons in r²SCAN. Beside an H, those must also match the metals that hold the electrons in our DFT code. If that leaves no O or no metal, the most changed one is added, which is that within 4 Å whose 1s level the defect moves most, up or down. In, Ga and Zn count as bonded to O within 2.65, 2.35 and 2.5 Å, and to H within 2.45, 2.2 and 2.25, and H to O within 1.3.", "film's_making": "The film is modelled by 6 cubic, periodic and stoichiometric cells of 150 atoms, with no surface and no hydrogen of their own. A learned potential cooled each from a melt, at 30 K/ps from 1,900 to 700 K, at no pressure. Most compositions were cooled more slowly, but those like this one then tend to crystallise. 2 more of this film's cells were dropped for beginning to crystallise. r²SCAN relaxed the cells to zero pressure, though a cube keeps a shear stress of about 1 GPa, and aged them: it put a vacancy (neutral, and +2) or a proton at each O, or a hydride beside each metal atom, relaxed, undid that and relaxed again, and kept any form that was over 0.04 eV lower with no O–O or metal–metal bond. A wider search can still find lower ones. A sputtered or ALD film isn't made so, and its structure may differ.", "known_errors": "Against PySCF's r²SCAN with all electrons in 11 small molecules, the gradients at In, Ga and Zn were on average 10 to 12% too small with the usual potentials, and 2 to 4% with semicore ones, which free the next s and p shells. With either they were about 4% too small at O, and 3% too large at H. In four cells of amorphous InGaZnO₄, semicore potentials raised In's by 10%, Ga's by 9% and Zn's by 4%. No value here is corrected for that. In five defects' cells with the usual potentials, a cutoff of 600 eV or four k-points moved an element's in r²SCAN by under 1% on average. No larger cell was tried, and no second code has repeated a film.", "lab_check": "Against seven measured couplings of Zn, Ga and O in crystalline oxides and hydroxides, r²SCAN's median miss was 20%, which misses our bar of 15%, LAK's 20% and HSE06's 18%. r²SCAN's were 20 to 26% too small at three Ga, 43% at the one Zn, and up to 17% too large at three O. With semicore potentials, which we tried afterwards, its median miss was 18%. We found none at In or H, or in a film.", "series": "Quadrupole couplings: added H atoms in amorphous In–Zn oxide (In:Zn = 1:5)", "cell": {"name": "cell 2, site 101", "atoms_with_no_defect": "In12 Zn60 O78", "side_Å": 12.24, "film's_density_g/cm³": 5.92}, "charge": "−1", "hydrogen_is": "a hydroxyl", "atoms_within_4_Å_of_the_defect_or_described_below,_by_their_numbers_in_this_cell,_xyz_in_Å": "H 150: 0.00 0.00 0.00; O 122: 0.89 -0.35 -0.16; O 73: -2.20 0.29 0.25; O 110: 0.44 2.30 -0.14; Zn 41: 2.15 1.16 0.00; Zn 55: 0.92 -0.90 -2.14; Zn 63: -0.84 1.72 -1.63; Zn 28: -2.00 -1.48 -0.49; O 86: -0.30 -2.31 -1.18; In 9: 0.79 -2.28 1.05; Zn 24: -1.33 2.07 0.93; O 101: 0.94 -0.67 2.57; O 142: -0.73 0.15 -2.72; O 114: -1.28 -2.17 1.54; O 118: -0.74 1.38 2.74; Zn 51: 1.27 1.24 2.70; In 11: -1.21 -0.64 3.05; O 117: -2.35 2.63 -0.91; O 140: 2.85 1.71 1.66; O 120: 2.81 -2.45 0.23; Zn 69: -3.67 -0.30 1.48; Zn 60: 3.29 1.12 -2.18", "about_this_form": ["A wider search in r²SCAN has since found a lower form at this site and charge.", "In r²SCAN this form's highest filled level lies over the conduction edge or within 0.3 eV of it, so in a larger cell the band may take its electrons.", "Its H is bonded as at charge +1, and metals nearby trap the two further electrons. Except in Ga-rich films with no In, such forms nearly always lie over their site's form at +1 in HSE06, even with the Fermi level at the conduction edge."], "nuclei": [{"nucleus": "²H of atom 150", "is": "a hydroxyl's H", "neighbours_(and_how_many_O_each_metal_has)": "nearest O at 0.972 and 2.23 Å; its O has Zn at 1.98 Å (3 O), Zn at 2.06 Å (5 O), In at 2.27 Å (7 O)", "C_Q_MHz": {"r²SCAN": 0.279, "LAK": 0.279, "HSE06": 0.281}, "η": {"r²SCAN": 0.02, "LAK": 0.02, "HSE06": 0.02}}, {"nucleus": "¹⁷O of atom 122", "is": "a hydroxyl's O", "neighbours_(and_how_many_O_each_metal_has)": "Zn at 1.98 Å (3 O), Zn at 2.06 Å (5 O), In at 2.27 Å (7 O); H at 0.972 Å", "from_the_defect_Å": 0.97, "in_the_perfect_film": "Zn at 1.93 Å (4 O), Zn at 2.00 Å (4 O), Zn at 2.00 Å (5 O), In at 2.14 Å (5 O)", "moved_from_there_Å": 1.78, "in_the_perfect_film_in_r²SCAN": {"C_Q_MHz": 1.63, "η": 0.76}, "C_Q_MHz": {"r²SCAN": -6.59, "LAK": -7.0, "HSE06": -6.58}, "η": {"r²SCAN": 0.27, "LAK": 0.24, "HSE06": 0.28}}, {"nucleus": "⁶⁷Zn of atom 41", "is": "a metal with a share of the trapped electrons", "neighbours": "O at 1.89, 1.98 and 2.06 Å; nearest metal Zn at 2.46 Å", "from_the_defect_Å": 2.44, "in_the_perfect_film": "O at 1.93, 1.94, 2.03 and 2.04 Å; nearest metal Zn at 2.67 Å", "moved_from_there_Å": 0.98, "s_electrons_gained_in_r²SCAN": 0.09, "in_the_perfect_film_in_r²SCAN": {"C_Q_MHz": -15.6, "η": 0.41}, "C_Q_MHz": {"r²SCAN": 23.4, "LAK": 24.6, "HSE06": 25.0}, "η": {"r²SCAN": 0.94, "LAK": 0.84, "HSE06": 0.87}}, {"nucleus": "⁶⁷Zn of atom 60", "is": "a metal with a share of the trapped electrons", "neighbours": "O at 1.91, 1.98 and 2.00 Å; nearest metal Zn at 2.46 Å", "from_the_defect_Å": 4.1, "in_the_perfect_film": "O at 1.89, 2.00, 2.01 and 2.01 Å; nearest metal Zn at 2.86 Å", "moved_from_there_Å": 0.26, "s_electrons_gained_in_r²SCAN": 0.06, "in_the_perfect_film_in_r²SCAN": {"C_Q_MHz": -21.6, "η": 0.25}, "C_Q_MHz": {"r²SCAN": -15.0, "LAK": -14.6, "HSE06": -15.5}, "η": {"r²SCAN": 0.87, "LAK": 0.92, "HSE06": 0.85}}], "other_atoms_within_4_Å": {"columns": "the atom (and its neighbours), its distance from the defect in Å, C_Q in MHz in the perfect film in r²SCAN, the same here in r²SCAN, LAK and HSE06, and η here in r²SCAN", "rows": ["O 73 (Zn4, was InZn3) 2.23 -2.59 1.95 1.89 1.98 0.64", "O 110 (InZn3) 2.34 -2.51 2.27 2.09 2.43 0.78", "Zn 55 (5 O) 2.50 -9.2 16.9 17.4 16.9 0.68", "Zn 63 (4 O) 2.51 26.1 -22.4 -22.7 -23.5 0.77", "Zn 28 (5 O) 2.54 22.2 24.9 25.6 25.4 0.79", "O 86 (In2Zn2) 2.62 3.20 3.48 3.37 3.60 0.46", "In 9 (7 O, was 6 O) 2.63 91 -119 -118 -124 0.94", "Zn 24 (5 O) 2.63 -14.5 13.8 14.0 13.9 0.65", "O 101 (In3Zn, was In3Zn2) 2.82 2.41 -1.76 -1.71 -1.80 0.27", "O 142 (Zn4) 2.82 2.41 2.41 2.37 2.44 0.90", "O 114 (In3Zn) 2.95 2.78 3.25 3.04 3.46 0.27", "O 118 (InZn3) 3.15 1.91 -1.79 -1.74 -1.92 0.60", "Zn 51 (4 O, was 5 O) 3.23 9.4 32.5 33.2 33.0 0.40", "In 11 (5 O, was 6 O) 3.34 90 118 116 126 0.33", "O 117 (Zn4) 3.64 2.98 1.51 1.40 1.60 0.17", "O 140 (Zn4) 3.72 3.44 2.64 2.44 2.77 0.40", "O 120 (In3Zn) 3.73 3.30 3.36 3.22 3.53 0.85", "Zn 69 (4 O) 3.97 -22.1 27.1 27.5 27.5 0.67"]}, "run_times": ["r²SCAN ground state, with core levels and field gradients, in VASP, 2 runs (150 to 151 atoms): 463 to 495 s each on 16 vCPUs (AMD EPYC, Intel Xeon).", "LAK ground state, with core levels and field gradients, in VASP (151 atoms): 715 s on 16 vCPUs (AMD EPYC).", "HSE06 ground state, with core levels and field gradients, in VASP (151 atoms): 2,131 s on 16 vCPUs (AMD EPYC)."]}